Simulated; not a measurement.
{"series": "CH₃ on the dangling bonds in a stack of HfO₂/SiO₂ on Si₀.₇₅Ge₀.₂₅(001)", "what_changes": "the site", "about": "These values are gathered from the members' own records, and the series may have further members that aren't given here. A pair of members is compared in the methods that have both. The methods disagree on it if two put it in opposite orders, each by more than any stated margin, and it's otherwise too close to tell if one is within that margin. Signs are counted likewise. A percentage is null where the mean size is within the margin. Agreement between methods doesn't show that they're right.", "quantities": [{"quantity": "the binding energy against the free atoms or radicals, in eV, with the Fermi level at mid-gap in Si₀.₇₅Ge₀.₂₅", "methods_and_checks": ["Plane-wave PAW DFT, with waves that fade out about a cutoff of 510 eV and end at 561, the one k-point (¼, ¼, ¼) and 0.01 eV of Gaussian smearing. The meta-GGA r²SCAN and the screened hybrid HSE06 each relaxed all the atoms, at a fixed lattice. The learned potential PET-MAD proposed the forms. Each defect is in its lowest held charge, and a group such as OH is whole unless a note says otherwise. A layer's band edges are calculated apart, in the same functional on a k-mesh, and lined up by the potential at its inner atoms. They are the bulk material's, and lack a thin layer's confinement, though a monolayer's are those of the lone sheet. A crystal's have r²SCAN's shift from spin–orbit coupling, which nothing else has, and a glass's lie in the tails of its bands. Against 10 measured activation energies of H₂'s reaction with dangling bonds and of the H's loss, with zero-point terms, HSE06 was 0.35 eV off on average (16% of their size). That missed our marks, but beat predicting no change between like cases. The others' mean misses were: HISS 0.36 eV (17%), r²SCAN 0.39 eV (18%). At the Si and Ge of a channel, its barriers counted from H₂ in the gas were on average 0.33 eV too low (21%), and its energies to free an H atom 0.48 eV too high (18%). Some of the measured barriers count from H₂ dissolved in the oxide, which could move that first error by 0.1 eV (6%) either way. Those are all in Si, SiGe, SiC or SiO₂, and no other material's, passivant's or step's energy was checked. r²SCAN's anharmonic X–H stretches were on average 2.6% from 12 measured ones, some of them on free surfaces. That failed our check, as it did no better between like cases than predicting no change. Against 10 measured levels of dangling bonds at Si and SiC under SiO₂, HSE06 was 0.58 eV off on average (28% of the gap). That failed our check, as it did no better between like cases than predicting no change. On Si its +1/0 levels were on average 0.31 eV too low (28%), and its 0/−1 levels 0.13 eV too high (12%). On SiC those of a C adatom over a second-layer C, which may not be the measured centre, were 2.01 eV too high (62%). Against 46 measured levels of main-group defects in bulk crystals, placed in the middle of such stacks' channels, HSE06 gave a value for 43, and was 0.13 eV off on average (7% of the gap). That missed our marks, but beat predicting no change between like cases. Against 24 measured levels of transition metals placed likewise, HSE06 was 0.18 eV off on average (13% of the gap). That passed our check. Against 9 measured levels in insulators, which are less surely assigned, HSE06 gave a value for 7, and was 0.54 eV off on average (8% of the insulator's calculated gap), mostly too low. That missed our marks, but beat predicting no change between like cases. Against 36 measured valence offsets at insulators, HSE06 was 0.73 eV off on average (36% of their size), mostly too low. That missed our marks, but beat predicting no change between like cases. HSE06's isotropic hyperfine couplings were a median of 22% from 9 measured ones. That missed our marks, but beat predicting no change between like cases. For HfO₂/SiO₂ on Si₀.₇₅Ge₀.₂₅(001), the HSE06 barrier for holes from amorphous HfO₂ into amorphous SiO₂, as a mean over its interfaces, is 0.54 eV (53%) under the median of 2 laboratories' measurements. "], "members": [{"member": "a dangling bond on Si, backed by one Ge, one O and one Si, at H102, 0.6 Å into the Si₀.₇₅Ge₀.₂₅ from interface 1, the upper (001) face of Si₀.₇₅Ge₀.₂₅ under SiO₂", "note": "The stack was built round an H atom at this site, so a larger passivant may have less room than one that was there as the insulator grew.", "HSE06": 2.69, "HISS": 2.76, "r²SCAN": 2.72}, {"member": "a dangling bond on Si, backed by two Ge and one O, at H114, 0.4 Å into the Si₀.₇₅Ge₀.₂₅ from interface 4, the lower (001) face of Si₀.₇₅Ge₀.₂₅ under SiO₂", "note": "The stack was built round an H atom at this site, so a larger passivant may have less room than one that was there as the insulator grew.", "HSE06": 3.46, "HISS": 3.51, "r²SCAN": 3.44}, {"member": "a dangling bond on Si, backed by two Ge and one Si, at H116, 0.6 Å into the Si₀.₇₅Ge₀.₂₅ from interface 4, the lower (001) face of Si₀.₇₅Ge₀.₂₅ under SiO₂", "note": "The stack was built round an H atom at this site, so a larger passivant may have less room than one that was there as the insulator grew.", "HSE06": 2.07, "HISS": 2.12, "r²SCAN": 2.13}], "agreement": {"margin": 0.05, "all methods": {"on_each_member's_sign": {"agree": 3, "disagree": 0}, "on_each_pair's_order": {"agree": 3, "disagree": 0}}, "HISS against HSE06": {"on_each_member's_sign": {"agree": 3, "disagree": 0}, "on_each_pair's_order": {"agree": 3, "disagree": 0}, "mean_difference": 0.0567, "mean_absolute_difference_as_percent_of_the_mean_size": 2.1, "mean_absolute_difference_in_changes_between_members_as_percent_of_their_mean_size": 1.4}, "r²SCAN against HSE06": {"on_each_member's_sign": {"agree": 3, "disagree": 0}, "on_each_pair's_order": {"agree": 3, "disagree": 0}, "mean_difference": 0.0233, "mean_absolute_difference_as_percent_of_the_mean_size": 1.3, "mean_absolute_difference_in_changes_between_members_as_percent_of_their_mean_size": 5.8}}}, {"quantity": "the energy that passivation takes up, in eV, with atoms exchanged with their elements and the Fermi level at mid-gap in Si₀.₇₅Ge₀.₂₅", "methods_and_checks": ["Plane-wave PAW DFT, with waves that fade out about a cutoff of 510 eV and end at 561, the one k-point (¼, ¼, ¼) and 0.01 eV of Gaussian smearing. The meta-GGA r²SCAN and the screened hybrid HSE06 each relaxed all the atoms, at a fixed lattice. The learned potential PET-MAD proposed the forms. Each defect is in its lowest held charge, and a group such as OH is whole unless a note says otherwise. A layer's band edges are calculated apart, in the same functional on a k-mesh, and lined up by the potential at its inner atoms. They are the bulk material's, and lack a thin layer's confinement, though a monolayer's are those of the lone sheet. A crystal's have r²SCAN's shift from spin–orbit coupling, which nothing else has, and a glass's lie in the tails of its bands. Against 10 measured activation energies of H₂'s reaction with dangling bonds and of the H's loss, with zero-point terms, HSE06 was 0.35 eV off on average (16% of their size). That missed our marks, but beat predicting no change between like cases. The others' mean misses were: HISS 0.36 eV (17%), r²SCAN 0.39 eV (18%). At the Si and Ge of a channel, its barriers counted from H₂ in the gas were on average 0.33 eV too low (21%), and its energies to free an H atom 0.48 eV too high (18%). Some of the measured barriers count from H₂ dissolved in the oxide, which could move that first error by 0.1 eV (6%) either way. Those are all in Si, SiGe, SiC or SiO₂, and no other material's, passivant's or step's energy was checked. r²SCAN's anharmonic X–H stretches were on average 2.6% from 12 measured ones, some of them on free surfaces. That failed our check, as it did no better between like cases than predicting no change. Against 10 measured levels of dangling bonds at Si and SiC under SiO₂, HSE06 was 0.58 eV off on average (28% of the gap). That failed our check, as it did no better between like cases than predicting no change. On Si its +1/0 levels were on average 0.31 eV too low (28%), and its 0/−1 levels 0.13 eV too high (12%). On SiC those of a C adatom over a second-layer C, which may not be the measured centre, were 2.01 eV too high (62%). Against 46 measured levels of main-group defects in bulk crystals, placed in the middle of such stacks' channels, HSE06 gave a value for 43, and was 0.13 eV off on average (7% of the gap). That missed our marks, but beat predicting no change between like cases. Against 24 measured levels of transition metals placed likewise, HSE06 was 0.18 eV off on average (13% of the gap). That passed our check. Against 9 measured levels in insulators, which are less surely assigned, HSE06 gave a value for 7, and was 0.54 eV off on average (8% of the insulator's calculated gap), mostly too low. That missed our marks, but beat predicting no change between like cases. Against 36 measured valence offsets at insulators, HSE06 was 0.73 eV off on average (36% of their size), mostly too low. That missed our marks, but beat predicting no change between like cases. HSE06's isotropic hyperfine couplings were a median of 22% from 9 measured ones. That missed our marks, but beat predicting no change between like cases. For HfO₂/SiO₂ on Si₀.₇₅Ge₀.₂₅(001), the HSE06 barrier for holes from amorphous HfO₂ into amorphous SiO₂, as a mean over its interfaces, is 0.54 eV (53%) under the median of 2 laboratories' measurements. "], "members": [{"member": "a dangling bond on Si, backed by one Ge, one O and one Si, at H102, 0.6 Å into the Si₀.₇₅Ge₀.₂₅ from interface 1, the upper (001) face of Si₀.₇₅Ge₀.₂₅ under SiO₂", "note": "The stack was built round an H atom at this site, so a larger passivant may have less room than one that was there as the insulator grew.", "HSE06": -1.58, "HISS": -1.77, "r²SCAN": -1.62}, {"member": "a dangling bond on Si, backed by two Ge and one O, at H114, 0.4 Å into the Si₀.₇₅Ge₀.₂₅ from interface 4, the lower (001) face of Si₀.₇₅Ge₀.₂₅ under SiO₂", "note": "The stack was built round an H atom at this site, so a larger passivant may have less room than one that was there as the insulator grew.", "HSE06": -2.35, "HISS": -2.51, "r²SCAN": -2.33}, {"member": "a dangling bond on Si, backed by two Ge and one Si, at H116, 0.6 Å into the Si₀.₇₅Ge₀.₂₅ from interface 4, the lower (001) face of Si₀.₇₅Ge₀.₂₅ under SiO₂", "note": "The stack was built round an H atom at this site, so a larger passivant may have less room than one that was there as the insulator grew.", "HSE06": -0.97, "HISS": -1.13, "r²SCAN": -1.03}], "agreement": {"margin": 0.05, "all methods": {"on_each_member's_sign": {"agree": 3, "disagree": 0}, "on_each_pair's_order": {"agree": 3, "disagree": 0}}, "HISS against HSE06": {"on_each_member's_sign": {"agree": 3, "disagree": 0}, "on_each_pair's_order": {"agree": 3, "disagree": 0}, "mean_difference": -0.17, "mean_absolute_difference_as_percent_of_the_mean_size": 10.4, "mean_absolute_difference_in_changes_between_members_as_percent_of_their_mean_size": 2.2}, "r²SCAN against HSE06": {"on_each_member's_sign": {"agree": 3, "disagree": 0}, "on_each_pair's_order": {"agree": 3, "disagree": 0}, "mean_difference": -0.0267, "mean_absolute_difference_as_percent_of_the_mean_size": 2.4, "mean_absolute_difference_in_changes_between_members_as_percent_of_their_mean_size": 5.8}}}]}